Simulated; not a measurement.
{"formula": "Pb3BiV3O12", "space_group": "Cc", "property": "the gap in a hybrid that is tuned to an exact condition in this crystal", "method": {"name": "an optimally tuned hybrid, starting from the crystal as relaxed in r²SCAN", "program": "Our DFT code; Quantum ESPRESSO 7.5 and the patched development version 8.0dev_s227 for the tuning; Wannier90 4.0.3", "run_in": "an optimally tuned hybrid with spin–orbit coupling", "in_general": "It is a PBE-based variant of Wing et al.'s hybrid (arXiv:2012.03278). Exact exchange has a share 1/ε∞ at long range. At short range it is tuned until removing an electron from a valence Wannier function costs its level's depth. Elements beyond Ni bring spin–orbit coupling. On 16 simple solids' measured cells, ours missed measured gaps by 0.13 eV on average, 0.4 at worst, allowing for omitted zero-point motion. Quantum ESPRESSO gives the energies, Wannier90 the function, pydefect the images' term and our DFT code the bands. Our own scripts find the share and the function's level and spread, and take spin–orbit coupling and off-mesh edges from a simpler hybrid.", "caveats": ["With r²SCAN's permittivity in place of a hybrid's, this version's gaps lay 0.1 eV under the published method's on average in 16 solids, and 0.3 eV under at most.", "The real crystal is cubic, with Pb and Bi mixed on one site. This is an ordered model of it."]}, "notes": ["The crystal as relaxed in r²SCAN was calculated, with no atom moved, in a hybrid based on PBE whose share of exact exchange changes smoothly with the distance between electrons, from one value to another, and is half-way at 1.3 Å. That distance, set by a range parameter of 0.2 per bohr, is held fixed. Quantum ESPRESSO and Wannier90 tuned the share, and our DFT code gave the bands.", "The share at short range was tuned on a Wannier function of the topmost isolated valence bands (36 per formula unit), the one whose mean level was highest in a first trial. Its centre is at O, and its spread is 1.13 Å².", "None of the solids behind this hybrid's stated error has an element beyond Ba, so its error here may be larger."], "structure": {"cell": {"a": 10.793, "b": 15.259, "c": 9.339, "beta": 125.29}, "sites": [["Pb", "4a", 0, -0.0011, 0], ["Pb", "4a", 0.0828, 0.4217, 0.3463], ["Pb", "4a", 0.0958, 0.2506, 0.6848], ["Bi", "4a", 0.3375, 0.1646, 0.3456], ["V", "4a", 0.2526, 0.3719, 0.0987], ["V", "4a", 0.3135, 0.0628, 0.9693], ["V", "4a", 0.4429, 0.3104, 0.7148], ["O", "4a", 0.0514, 0.1165, 0.1912], ["O", "4a", 0.068, 0.3469, 0.9228], ["O", "4a", 0.1491, 0.0799, 0.7709], ["O", "4a", 0.2529, 0.3288, 0.5703], ["O", "4a", 0.2594, 0.4041, 0.2769], ["O", "4a", 0.2826, 0.0776, 0.1304], ["O", "4a", 0.3141, 0.4564, 0.037], ["O", "4a", 0.3626, 0.2798, 0.1536], ["O", "4a", 0.3806, 0.0427, 0.4876], ["O", "4a", 0.4449, 0.1335, 0.9941], ["O", "4a", 0.4794, 0.2067, 0.6742], ["O", "4a", 0.4879, 0.3211, 0.9214]], "relaxed_in": "r²SCAN", "starting_structure": "a calculated one from the Materials Project"}, "values": {"band_gap_by_the_optimally_tuned_hybrid_in_eV": 3.79, "excess_of_the_least_direct_gap_over_the_band_gap_by_the_optimally_tuned_hybrid_in_eV": 0.16, "tuned_share_of_exact_exchange_at_short_range_in_%": 19.2, "spread_of_the_Wannier_function_that_it's_tuned_on_in_Å²": 1.13}, "notes_on_the_results": {"notes": ["At long range the share is 21.7%, the inverse of the electronic permittivity, which by perturbation theory in r²SCAN is 4.61, the mean of the principal values 4.58, 4.60 and 4.64.", "In exact theory, taking an electron out of the highest filled level costs just that level's depth. A solid's bands are too spread out to show whether a hybrid obeys this, so it is asked of the function. In a cell of 38 atoms, with 0.53 eV added for the hole's periodic images, taking the electron out cost 0.05 eV more than the depth at a share of 18%, and 0.42 eV less than the depth at a share of 29%. A straight line through those gives the tuned share, 19.2%. An error of a tenth in the images' term would move that by 1.2 points.", "Band gap in the tuned hybrid, with spin–orbit coupling: 3.79 eV, indirect, from the zone-boundary point k = (1, 0, −0.5) to a point near k = (0.33, 1, −0.08). The least direct gap is 3.95 eV, at a point near k = (0.03, 1, −0.43). Without the coupling the band gap is 4.11 eV. The change that the coupling makes was found on a coarser k-mesh. Here k is in the reciprocal axes of the conventional cell."]}, "run_times": {"this_calculation": ["Our DFT code, r²SCAN DFPT permittivity and Born charges with their ground state (38 atoms, 3×3×3 k-mesh, further k-points of its own for the field's response): 60 s on 16 vCPUs (AMD EPYC).", "pydefect, image-charge correction: 3 s on 4 vCPUs (AMD EPYC).", "Our DFT code, PBE-based global hybrid single point with band energies (38 atoms, 3×3×3 k-mesh, bands at 7 k-points): 5.1 min on 32 vCPUs (AMD EPYC).", "Our DFT code, PBE-based global hybrid single point with band energies (38 atoms, 8 k-points, bands at 5 k-points): 9.9 min on 16 vCPUs (Intel Xeon).", "Our DFT code, range-separated hybrid single point (38 atoms, 3×3×3 k-mesh): 5.7 min on 32 vCPUs (Intel Xeon).", "Our DFT code, range-separated hybrid single point (38 atoms, 8 k-points): 5.2 min on 16 vCPUs (Intel Xeon).", "Our DFT code, r²SCAN+SOC single point with band energies (38 atoms, 16 k-points, with a search for the band edges over many further k-points): 61 s on 16 vCPUs (AMD EPYC).", "Our DFT code, PBE-based global hybrid+SOC single point with band energies (38 atoms, 8 k-points, bands at 4 k-points): 2.0 h on 8 vCPUs (AMD EPYC)."]}}